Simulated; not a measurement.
{"formula": "VRhPdCu", "space_group": "P4mm", "property": "magnetic ground state among collinear orders", "method": {"name": "r²SCAN", "program": "dft", "known_error": "On metals of V to Ni other than oxides and halides in our tests, it told rightly whether a magnet has a net moment or is an antiferromagnet in 82 of 96, made strong magnets' net moments 14% too large on average, and gave moments to 13 of 22 that have no magnetic order. Its competing phases and elements may have used any of our builds. Put on one zero, their energies agreed within 0.13 meV per atom in nine of ten, but about one magnetic run in fifty ended in another state."}, "notes": ["The moments are spins alone, and a site's is that within a sphere whose radius is about 0.4 of its atom's shortest bond.", "Plain r²SCAN's moments in the antiferromagnetic metals that we tested were about right where the measured ones are large, but 1 to 2 μB too high where those are about 2 μB or less. Plain r²SCAN also gives moments, small or large, to many metals that have no magnetic order."], "caution": "Some of these results are doubtful; see the notes after them.", "values": {"magnetic_order": "antiferromagnetic", "kind_of_order_is_decided_in_this_method": true, "net_moment_μB_per_formula_unit": 0.0, "site_moments_μB": {"V": [0.99, -0.99], "Rh": [0.16, -0.16], "Pd": [0.05, -0.05]}, "list_of_orders": [{"order": "the ground state's order (spins opposed in none of the V–V pairs at 3.10 Å, none at 4.38 Å and all at 5.63 Å)", "energy_meV_per_magnetic_atom": -14.7}, {"order": "parallel spins", "energy_meV_per_magnetic_atom": 0}, {"order": "spins opposed in all of the V–V pairs at 3.10 Å, none at 4.38 Å and all at 5.63 Å", "energy_meV_per_magnetic_atom": 6.4}, {"order": "spins opposed in all of the V–V pairs at 3.10 Å, none at 4.38 Å and none at 5.63 Å", "energy_meV_per_magnetic_atom": 18.2}]}, "structure": {"cell": {"a": 3.097, "c": 5.627}, "sites": [["V", "1a", 0, 0, 0], ["Rh", "1b", 0.5, 0.5, 0.2236], ["Pd", "1b", 0.5, 0.5, 0.7256], ["Cu", "1a", 0, 0, 0.4791]], "relaxed_in": "r²SCAN", "starting_structure": "a calculated one from the Alexandria database"}, "ground_state": {"method": "r²SCAN", "program": "dft", "energy_above_hull_meV_per_atom": 57}, "notes_on_the_results": {"notes": ["By their coarse meshes of k-points, the list's energies can be several meV off.", "Spins are parallel out to 4.38 Å, and opposed in all of the V–V pairs at 5.63 Å and in none at 6.19 Å. The spins form alternating (001) layers, 5.6 Å apart.", "This is the lowest state found from eight collinear starts. The list's distances and energies, per V, are from rougher runs with fewer k-points, on the structure relaxed from parallel spins. With the full k-points, and relaxed only where that promised a gain, this state lies 13.0 meV per V below parallel spins. Relaxing this order promised next to no gain, so its structure is the one to which the parallel start relaxed. The list leaves out further states, from +30 up."]}}